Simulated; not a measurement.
{"formula": "KCu3F9", "space_group": "Amm2", "property": "plasma frequency and Fermi velocity", "method": {"name": "r²SCAN", "program": "The DFT code and BoltzTraP2 26.3.1", "known_error": "In our tests on 28 metals, its plasma frequencies missed the measured ones by 13% in the median and were mostly too high, most of all in the magnets Fe and FeSn, at 1.7 and 2.6 times the measured."}, "notes": ["BoltzTraP2 interpolated the bands from 296 irreducible k-points. The sums over the Fermi surface are at 300 K, without spin–orbit coupling. The plasma frequency is Drude's, unscreened. All electrons are taken to have one mean free path λ, which isn't calculated. Correlations that make electrons heavier are left out.", "These are the figures of the magnetic order that is given, and can change much with that order.", "The remaining notes are on the crystal's structure and ground state.", "A non-collinear magnetic order, of which none was calculated, may be lower.", "Without a U, r²SCAN can turn an insulating oxide or halide with moments into a metal.", "r²SCAN can give a metal moments that are too large, or that the real one lacks, and can choose the wrong order."], "caution": "Some of these results are doubtful; see the notes after them.", "values": {"plasma_frequency_eV": 2.22, "rms_fermi_velocity_1e5_m_per_s": 5.8, "resistivity_times_mean_free_path_1e-16_ohm_m2": 57.8, "lowest_plasma_frequency_eV": 0.14, "highest_plasma_frequency_eV": 3.83, "resistivity_times_mean_free_path_along_best_axis_1e-16_ohm_m2": 19.3, "resistivity_times_mean_free_path_along_worst_axis_1e-16_ohm_m2": null}, "structure": {"cell": {"a": 3.851, "b": 12.457, "c": 7.205}, "sites": [["K", "2a", 0, 0, 0], ["Cu", "2b", 0.5, 0, 0.44], ["Cu", "4e", 0.5, 0.2497, 0.6892], ["F", "2a", 0, 0, 0.4302], ["F", "4d", 0, 0.2472, 0.1886], ["F", "4e", 0.5, 0.0993, 0.2365], ["F", "4e", 0.5, 0.1023, 0.6312], ["F", "4e", 0.5, 0.2032, 0.9384]], "relaxed_in": "r²SCAN", "starting_structure": "a calculated one from the Alexandria database"}, "ground_state": {"method": "r²SCAN", "program": "dft", "energy_above_hull_meV_per_atom": 1, "magnetic_order": "antiferromagnetic"}, "notes_on_the_results": {"notes": ["The plasma frequency is 3.83 eV along a, 0.20 along b and 0.14 along c, with a root mean square of 2.22. On their own k-mesh, these sums have 0.074 states per eV and atom at the Fermi level.", "The resistivity times λ is 19.3 × 10⁻¹⁶ Ω m² along a, 6800 along b and 15000 along c, with a harmonic mean of 57.8. A product of over 999 isn't given as a value, since it is only rough, and the k-mesh's noise can make it far too low.", "A plasma frequency under 0.2 eV may be mostly the k-mesh's noise.", "Its free electrons move almost only along one direction. Such a metal often opens a gap by a Peierls distortion, which needs a larger cell or less symmetry than the relaxation allows.", "The remaining notes are on the crystal's structure and ground state.", "The crystal's relaxation began in space group P6/mmm with 13 atoms in the primitive cell, and didn't keep that symmetry."]}, "run_times": {"this_property": ["r²SCAN single point with band energies, 5 runs (26 atoms, 336 k-points, spin-polarised): from 3.2 min (bands at 120 k-points) to 5.8 min (bands at 320 k-points) on 16 vCPUs (Intel Xeon), summing to 23 min.", "BoltzTraP2, band interpolation and Boltzmann transport, 3 runs (26 atoms, 8 bands): from 4 s (50 irreducible k-points) to 5 s (296 irreducible k-points) on 4 vCPUs (AMD EPYC), summing to 13 s.", "Together these used 6.2 vCPU-hours."]}}